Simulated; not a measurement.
{"subject": "Ge with Pb on 3.12% of the Ge sites (1.4×10²¹ cm⁻³)", "series": ["Dopants on 3.12% of the Ge sites of Ge (1.4×10²¹ cm⁻³)", "Pb in Ge"], "host": {"name": "Ge", "space_group": "Fd-3m", "conventional_vectors_ang": {"a": [5.676, 0.0, 0.0], "b": [0.0, 5.676, 0.0], "c": [0.0, 0.0, 5.676]}, "about": "Its lattice was relaxed beforehand in our DFT code, with r²SCAN. Its conduction edge is taken at L, whose valleys hold nearly all of its electrons, though at this lattice most of these methods put the valley at Γ a little lower.", "conduction_edge_at": "L", "valence_edge_at": "Γ"}, "cell": {"about": "One neutral dopant in a periodic cell with the undoped lattice, so the dopants form an ordered array, all of them substitutional, with no pairs, clusters or compensating defects. It doesn't show whether so much can be dissolved, or how much of it would be active in a real sample. In particular, one neutral dopant can't form a negative DX centre by taking another's electron.", "formula": "Ge31Pb", "nearest_dopants_apart_ang": 9.8, "vectors_ang": [[-5.676, 5.676, 5.676], [5.676, -5.676, 5.676], [5.676, 5.676, -5.676]]}, "structure": {"method": "r²SCAN in VASP 6.6.1 (our patched build), on a k-mesh of 3×3×3, through Γ, with our own optimiser. PBEsol first relaxed 6 starts with no symmetry in a cell of 64 atoms: the dopant on its site, with its neighbours moved out or in, with a bond broken in either of two ways, and shaken. r²SCAN then relaxed the lowest few there, each with the symmetry that it nearly had, and the best once more with no symmetry and a bond stretched. The lowest, and up to three others that might be lower at this concentration, were then relaxed in this cell. A form with less symmetry is taken only if it's lower by about 0.03 eV. In r²SCAN, a dopant whose valence differs from the replaced atom's began with a moment, and unless one is given lost it, or was lower without it. A hybrid's own relaxation, which wasn't run, might trap a carrier that this leaves free.", "site": "Ge site, beside 4 Ge", "point_group": "-43m", "keeps_the_site's_symmetry": true, "dopant's_move_ang": 0.0, "bonds_ang": ["Ge 2.634", "Ge 2.634", "Ge 2.634", "Ge 2.634"], "the_replaced_atom's_bonds_ang": ["Ge 2.458", "Ge 2.458", "Ge 2.458", "Ge 2.458"], "atoms_near_the_dopant_ang": ["Pb 0.000 0.000 0.000", "Ge -1.520 1.520 1.521", "Ge -1.521 -1.521 -1.520", "Ge 1.521 -1.521 1.521", "Ge 1.520 1.520 -1.520", "Ge 0.001 -2.865 2.865", "Ge 0.001 2.865 -2.865", "Ge -2.865 0.001 2.865", "Ge 2.865 2.865 -0.001", "Ge 2.865 -0.001 2.865", "Ge -2.865 2.865 0.001", "Ge -0.001 2.865 2.865", "Ge -0.001 -2.865 -2.865", "Ge 2.865 0.001 -2.865", "Ge 2.865 -2.865 0.001", "Ge -2.865 -0.001 -2.865", "Ge -2.865 -2.865 -0.001"]}, "lattice_strain": {"method": "r²SCAN in VASP 6.6.1 (our patched build): the doped cell's stress, less the undoped cell's and corrected for the plane waves' cutoff and the forces left on its atoms, over the host's stiffness. This is the strain that would free the cell, to first order, averaged over the dopant's orientations. It includes the free carriers' own effect. The bands below are at the undoped lattice, and the gap's further change is the undoped host's under this strain, in r²SCAN.", "known_error": "Against measured lattices, for 17 dopants in Si, Ge, diamond, GaAs, GaSb and two oxides, the median error in the strain over the dopants' density was 0.25 Å³, or 9%, with every sign right, which passed our check. In those oxides, Nb's in SrTiO₃ was 1% too large, and Sn's in In₂O₃ 37% too small. It has no layered host.", "mean_linear_strain_percent": 0.693, "linear_strain_over_the_dopants'_density_ang3": 5.07, "gap's_further_change_eV": -0.07}, "bands": {"method": "Each method is a self-consistent run in VASP 6.6.1 (our patched build) on the structure above, with a Gaussian smearing of 0.08 eV and no spin–orbit coupling. Our own script unfolds its orbitals by projecting them on the host's Bloch states. A doped cell's band edge is where most of the weight of the host's edge state has gone, so the dopant's own states may lie in the gap beyond it. Where the dopant splits degenerate states, an edge or valley is the mean of those that fold onto one k-point of the cell. Changes are from the same cell with no dopant, and an edge's own shift is against the mean potential at the cores of the host's atoms beyond the dopant's neighbours. A share on an atom is that of the weight within all the atoms' spheres. Carriers count as free where over half of their orbital (or 35%, if that gives a whole number of them) lies on the host's few states nearest the edge, or nearly all on its nearest dozen, and the edge itself holds some. Two filled orbitals that share one such state evenly count as one. The plane waves reach 330 eV, with the PAW files Ge_GW and Pb_d_GW. HSE06 takes Pb_d for the dopant. The array folds host states near the conduction edge onto each other, and the dopant's self-consistent potential mixes them. The scattering potential is the root-mean-square matrix element between those that first become nearly level, about 0.03 eV from the edge and 1.11 Å⁻¹ apart, times the cell's volume. Where a second band is nearly level at the same wavevector, the mean includes the element with it too, which may be zero by symmetry. In the Born approximation the rate of scattering between them goes as its square. It isn't a mobility, and says nothing of scattering between other states. It's left out where the dopant mixes them strongly with further levels.", "known_error": "It missed our check on the differences between one host's dopants. In our tests on F in ZnO and Al in Si, a cutoff of 620 eV with finer grids moved the meta-GGAs' change of gap, Fermi level and mass by at most 1%. For Al in 54 atoms of Si, a finer k-mesh moved HSE06's by 3%, 1% and under 1%. The array's shape matters. For 147 dopants in two shapes of cell, scaled to one concentration, r²SCAN's change of gap differed by a median of 0.012 eV (28% of it), and for one in ten by over 0.04 eV, or more than its own size.", "HSE06, a screened hybrid": {"k_mesh": "2×2×2, shifted off Γ", "spin": "It was run without spin.", "outcome": "It gives no free carriers.", "undoped_gap_eV": 0.733, "gap_change_eV": -0.073, "conduction_edge": {"shift_eV": 0.007, "weight_kept_percent": 97, "on_the_dopant_percent": 2.6, "split_between": [{"shift_eV": -0.007, "weight_percent": 72}, {"shift_eV": 0.047, "weight_percent": 24}]}, "valence_edge": {"shift_eV": 0.08, "weight_kept_percent": 96, "on_the_dopant_percent": 5.0}, "gap_between_the_cell's_filled_and_empty_bands_at_the_k_points_run_eV": 0.624, "next_valleys": [{"band": "conduction", "at": "Γ", "from_the_edge_when_undoped_eV": -0.047, "change_eV": 0.012}, {"band": "conduction", "at": "0.81 of the way from Γ to X", "from_the_edge_when_undoped_eV": 0.323, "change_eV": -0.008}], "conduction_band_at_the_level_that_one_electron_for_each_dopant_would_reach": {"slope_over_the_undoped_band's": 1.01, "at_each_pair_of_k_points": [1.0, 1.01, 1.01, 1.01], "with_only_the_seven_nearest_put_down_to_the_array": 1.0, "with_the_array's_own_slowing": 0.99, "weight_kept_percent": 97, "on_the_dopant_percent": 3.0, "mostly_in_its_shell": "s", "on_the_replaced_atom_when_undoped_percent": 3.1}, "scattering_potential_for_electrons_eV_ang3": 10.0, "notes": ["In this method the undoped conduction band has another state 0.03 eV further into the gap than the edge that is followed, and so a narrower gap than is given."]}, "r²SCAN, a meta-GGA": {"k_mesh": "6×6×6, shifted off Γ", "spin": "It was run without spin.", "outcome": "It gives no free carriers.", "undoped_gap_eV": 0.448, "gap_change_eV": -0.073, "conduction_edge": {"shift_eV": 0.006, "weight_kept_percent": 96, "on_the_dopant_percent": 3.0, "split_between": [{"shift_eV": -0.007, "weight_percent": 72}, {"shift_eV": 0.047, "weight_percent": 24}]}, "valence_edge": {"shift_eV": 0.079, "weight_kept_percent": 96, "on_the_dopant_percent": 5.0}, "gap_between_the_cell's_filled_and_empty_bands_at_the_k_points_run_eV": 0.325, "next_valleys": [{"band": "conduction", "at": "Γ", "from_the_edge_when_undoped_eV": -0.062, "change_eV": 0.011}, {"band": "conduction", "at": "0.81 of the way from Γ to X", "from_the_edge_when_undoped_eV": 0.346, "change_eV": -0.005}], "conduction_band_at_the_level_that_one_electron_for_each_dopant_would_reach": {"slope_over_the_undoped_band's": 1.01, "at_each_pair_of_k_points": [1.0, 1.01, 1.01, 1.01], "with_only_the_seven_nearest_put_down_to_the_array": 1.0, "with_the_array's_own_slowing": 0.99, "weight_kept_percent": 96, "on_the_dopant_percent": 3.2, "mostly_in_its_shell": "s", "on_the_replaced_atom_when_undoped_percent": 3.1}, "scattering_potential_for_electrons_eV_ang3": 10.0, "notes": ["The cell's own gap is narrower than that between these edges, since other states lie between them.", "In this method the undoped conduction band has another state 0.06 eV further into the gap than the edge that is followed, and so a narrower gap than is given."]}, "TASK, a meta-GGA made for band gaps": {"k_mesh": "6×6×6, shifted off Γ", "spin": "It was run without spin.", "outcome": "It gives no free carriers.", "undoped_gap_eV": 0.785, "gap_change_eV": -0.094, "conduction_edge": {"shift_eV": -0.006, "weight_kept_percent": 95, "on_the_dopant_percent": 3.2}, "valence_edge": {"shift_eV": 0.088, "weight_kept_percent": 96, "on_the_dopant_percent": 5.1}, "gap_between_the_cell's_filled_and_empty_bands_at_the_k_points_run_eV": 0.633, "next_valleys": [{"band": "conduction", "at": "Γ", "from_the_edge_when_undoped_eV": -0.077, "change_eV": 0.019}, {"band": "conduction", "at": "0.81 of the way from Γ to X", "from_the_edge_when_undoped_eV": 0.439, "change_eV": -0.003}], "conduction_band_at_the_level_that_one_electron_for_each_dopant_would_reach": {"slope_over_the_undoped_band's": 1.01, "at_each_pair_of_k_points": [1.0, 1.01, 1.01, 1.01], "with_only_the_seven_nearest_put_down_to_the_array": 1.0, "with_the_array's_own_slowing": 0.99, "weight_kept_percent": 95, "on_the_dopant_percent": 3.4, "mostly_in_its_shell": "s", "on_the_replaced_atom_when_undoped_percent": 3.1}, "scattering_potential_for_electrons_eV_ang3": 4.0, "notes": ["The cell's own gap is narrower than that between these edges, since other states lie between them.", "In this method the undoped conduction band has another state 0.08 eV further into the gap than the edge that is followed, and so a narrower gap than is given."]}, "LAK, a meta-GGA made for gaps and bonding": {"k_mesh": "6×6×6, shifted off Γ", "spin": "It was run without spin.", "outcome": "It gives no free carriers.", "undoped_gap_eV": 0.754, "gap_change_eV": -0.093, "conduction_edge": {"shift_eV": -0.003, "weight_kept_percent": 95, "on_the_dopant_percent": 3.1}, "valence_edge": {"shift_eV": 0.091, "weight_kept_percent": 95, "on_the_dopant_percent": 5.4}, "gap_between_the_cell's_filled_and_empty_bands_at_the_k_points_run_eV": 0.653, "next_valleys": [{"band": "conduction", "at": "Γ", "from_the_edge_when_undoped_eV": 0.032, "change_eV": 0.006}, {"band": "conduction", "at": "0.81 of the way from Γ to X", "from_the_edge_when_undoped_eV": 0.301, "change_eV": 0.004}], "conduction_band_at_the_level_that_one_electron_for_each_dopant_would_reach": {"slope_over_the_undoped_band's": 1.01, "at_each_pair_of_k_points": [1.0, 1.01, 1.01, 1.01], "with_only_the_seven_nearest_put_down_to_the_array": 1.0, "with_the_array's_own_slowing": 0.99, "weight_kept_percent": 96, "on_the_dopant_percent": 3.4, "mostly_in_its_shell": "s", "on_the_replaced_atom_when_undoped_percent": 3.1}, "scattering_potential_for_electrons_eV_ang3": 5.0}, "agreement": "The methods agree on the number of free carriers. At the undoped lattice the gap narrows in HSE06, r²SCAN, TASK and LAK."}, "run_times": ["PBEsol relaxation of a doped cell in VASP, 6 runs (64 atoms): 252 to 454 s each on 8 vCPUs (AMD EPYC, Intel Xeon).", "r²SCAN relaxation of a doped cell in VASP (64 atoms): 211 s on 16 vCPUs (Intel Xeon).", "r²SCAN relaxation of a doped cell in VASP (64 atoms): 593 s on 32 vCPUs (AMD EPYC).", "r²SCAN relaxation of a doped cell in VASP (32 atoms): 300 s on 8 vCPUs (AMD EPYC).", "r²SCAN stress of the doped cell in VASP (32 atoms): 376 s on 8 vCPUs (AMD EPYC).", "r²SCAN stress of the undoped cell in VASP (32 atoms): 370 s on 8 vCPUs (AMD EPYC).", "r²SCAN bands of the doped cell in VASP (32 atoms): 273 s on 16 vCPUs (AMD EPYC).", "r²SCAN bands of the undoped cell in VASP (32 atoms): 237 s on 16 vCPUs (AMD EPYC).", "TASK bands of the doped cell in VASP (32 atoms): 239 s on 16 vCPUs (AMD EPYC).", "TASK bands of the undoped cell in VASP (32 atoms): 275 s on 16 vCPUs (Intel Xeon).", "LAK bands of the doped cell in VASP (32 atoms): 232 s on 16 vCPUs (AMD EPYC).", "LAK bands of the undoped cell in VASP (32 atoms): 324 s on 16 vCPUs (AMD EPYC).", "HSE06 bands of the doped cell in VASP (32 atoms): 689 s on 16 vCPUs (AMD EPYC).", "HSE06 bands of the undoped cell in VASP (32 atoms): 682 s on 16 vCPUs (Intel Xeon)."]}